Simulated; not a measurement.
{"formula": "PtAu2Zn8", "space_group": "C2/m", "property": "orbital make-up of the electronic states", "method": {"name": "r²SCAN, with Löwdin's projections of the states", "program": "our DFT code", "known_error": "In our tests on 61 crystals, our DFT code and VASP agreed within 0.05 eV on a centre and 1 point on a share nine times in ten, but another choice of orbitals often changes a share by 10 to 60% of itself, and typically moves a centre by 0.1 eV, or by 0.3 for an early metal's d and 0.7 for a metal's p."}, "notes": ["Our DFT code projects the states on free atoms' orbitals, made orthogonal by Löwdin's method, and our own script averages over energy, so counts and shares are approximate.", "A shell's centre is the mean energy of the middle 80% of its filled states, over all its element's atoms, and its marks are the means around their 10% and 90% points. Its count includes its share of the bonds, so a formally empty shell has one too.", "In our tests against measurement (in arXiv:1505.05245 and arXiv:2007.11150), r²SCAN put the d states of Zn and Cd 1.6 to 3.2 eV too high.", "Energies are from the Fermi level, and states are counted down to −12 eV, or −17 for Zn 3d. A shell may have gaps between its marks, so its centre is a mean and needn't be a level. Weight in a distant band can pull a mark far out, and the centre too.", "Densities of states are of both spins, and are converged to about 5%, except beside narrow peaks and in dips. Those at the Fermi level are averaged over about 0.1 eV, so beside a steep edge they take in its tail.", "These states are calculated without spin–orbit coupling, which would split Au 5d and Pt 5d."], "caution": "Some of these results are doubtful; see the notes after them.", "values": {"filled_shells": {"Pt 5d": {"electrons_per_atom": 9.4, "centre_eV": -3.55, "lower_mark_eV": -5.9, "upper_mark_eV": -2.1}, "Au 5d": {"electrons_per_atom": 9.8, "centre_eV": -5.23, "lower_mark_eV": -7.3, "upper_mark_eV": -4.0}, "Zn 3d": {"electrons_per_atom": 10.0, "centre_eV": -7.67, "lower_mark_eV": -8.4, "upper_mark_eV": -6.9}}, "states_at_the_fermi_level_per_eV_per_atom": 0.28, "mean_states_per_eV_per_atom_in_ranges_from_the_fermi_level": {"−1.5 to 0 eV": 0.3, "−0.3 to 0 eV": 0.29, "0 to 0.3 eV": 0.26, "0 to 1.5 eV": 0.23}, "shares_at_the_fermi_level_percent": {"Pt 5d": 6, "Au 5d": 4, "Zn 3d": 2, "the rest": 89}, "states_at_the_fermi_level_per_eV_per_atom_of_its_element": {"Pt 5d": 0.17, "Au 5d": 0.064, "Zn 3d": 0.006}}, "structure": {"cell": {"a": 17.256, "b": 4.357, "c": 4.66, "beta": 103.86}, "sites": [["Pt", "2a", 0, 0, 0], ["Au", "4i", 0.3308, 0, 0.2355], ["Zn", "4i", 0.076, 0, 0.5545], ["Zn", "4i", 0.1586, 0, 0.0994], ["Zn", "4i", 0.2512, 0, 0.6642], ["Zn", "4i", 0.4237, 0, 0.8197]], "relaxed_in": "r²SCAN", "starting_structure": "a calculated one from the Alexandria database"}, "ground_state": {"method": "r²SCAN", "program": "our DFT code", "energy_above_hull_meV_per_atom": 32, "magnetic_order": "none"}, "notes_on_the_results": {"notes": ["Within 1.5 eV of the Fermi level the density of states, per eV and atom and averaged over about 0.1 eV, is highest (0.32) at −0.80 eV. Within 1.5 eV of the Fermi level it is lowest (0.21) at +1.45 eV.", "The rest of the states lies in shells that aren't named, such as most elements' outer s, or in no orbital, as between the atoms. At the Fermi level it is so large that the named shells are a poor description. Most metals' empty p shells aren't projected on, so their neighbours' counts and shares take in part of that weight."]}, "run_times": {"this_property": ["Our DFT code, r²SCAN single point with density of states (11 atoms, 648 k-points, 3,840-point k-mesh for the density of states): 82 s on 16 vCPUs (AMD EPYC)."]}}